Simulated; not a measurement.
{"formula": "CaTaNb2O8", "space_group": "Cmmm", "property": "plasma frequency and Fermi velocity", "method": {"name": "r²SCAN", "program": "The DFT code and BoltzTraP2 26.3.1", "known_error": "In our tests on 28 metals, its plasma frequencies missed the measured ones by 13% in the median and were mostly too high, most of all in the magnets Fe and FeSn, at 1.7 and 2.6 times the measured."}, "notes": ["BoltzTraP2 interpolated the bands from 616 irreducible k-points. The sums over the Fermi surface are at 300 K, without spin–orbit coupling. The plasma frequency is Drude's, unscreened. All electrons are taken to have one mean free path λ, which isn't calculated. Correlations that make electrons heavier are left out.", "These are the figures of the magnetic order that is given, and can change much with that order.", "The remaining notes are on the crystal's structure and ground state.", "Without a U, r²SCAN can turn an insulating oxide or halide with moments into a metal.", "r²SCAN can give a metal moments that are too large, or that the real one lacks, and can choose the wrong order."], "caution": "Some of these results are doubtful; see the notes after them.", "values": {"plasma_frequency_eV": 0.22, "rms_fermi_velocity_1e5_m_per_s": 1.17, "resistivity_times_mean_free_path_1e-16_ohm_m2": null, "lowest_plasma_frequency_eV": 0.15, "highest_plasma_frequency_eV": 0.26, "resistivity_times_mean_free_path_along_best_axis_1e-16_ohm_m2": 884, "resistivity_times_mean_free_path_along_worst_axis_1e-16_ohm_m2": null, "spin_polarisation_of_current_percent": 100}, "structure": {"cell": {"a": 6.715, "b": 6.934, "c": 6.393}, "sites": [["Ca", "2a", 0, 0, 0], ["Ta", "2d", 0, 0, 0.5], ["Nb", "4l", 0, 0.5, 0.2523], ["O", "4i", 0, 0.3267, 0], ["O", "4j", 0, 0.2904, 0.5], ["O", "8o", 0.2082, 0, 0.2829]], "relaxed_in": "r²SCAN", "starting_structure": "a calculated one from the Alexandria database"}, "ground_state": {"method": "r²SCAN", "program": "dft", "energy_above_hull_meV_per_atom": 83, "magnetic_order": "ferromagnetic", "kind_of_order_is_decided_in_this_method": false}, "notes_on_the_results": {"notes": ["The plasma frequency is 0.26 eV along c, 0.22 along a and 0.15 along b, with a root mean square of 0.22.", "The resistivity times λ is 884 × 10⁻¹⁶ Ω m² along c, 1300 along a and 2600 along b, with a harmonic mean of 1300. A product of over 999 isn't given as a value, since it is only rough, and the k-mesh's noise can make it far too low.", "The mean plasma frequency is 0.22 eV for the majority spin and 0.00 eV for the minority spin, which add in squares. In these sums the two spins have 0.02 and 0.00 states per eV and atom. With one relaxation time, the current's spin polarisation is 100%, in favour of the majority spin.", "A plasma frequency under 0.2 eV may be mostly the k-mesh's noise.", "In this method it has few carriers, whose number rests on a slight overlap of the bands, so these figures are only rough.", "The remaining notes are on the crystal's structure and ground state.", "The magnetic order is undecided, since the lowest states are too close to rank with confidence."]}, "run_times": {"this_property": ["r²SCAN single point with band energies, 5 runs (12 atoms, 600 k-points, spin-polarised): from 11 s (bands at 93 k-points) to 23 s (bands at 320 k-points) on 16 vCPUs, summing to 79 s.", "BoltzTraP2, band interpolation and Boltzmann transport, 3 runs (12 atoms, 5 bands): from 4 s (93 irreducible k-points) to 5 s (616 irreducible k-points) on 4 vCPUs (AMD EPYC), summing to 14 s.", "Together these used 22 vCPU-minutes."]}}